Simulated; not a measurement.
{"fragment": "H2", "formula": "H2", "covered_by": "I*, 6 in the cell, or 5.6 a nm²", "face": "RuAl(100)", "about": "Part of a network of reactions for the thermal atomic layer deposition of RuAl on itself. The slab was cut from the crystal at rev-vdW-DF2's lattice (a = 2.993 Å), and is 8.8 Å thick, with its lowest 57% of atoms held and Al outermost. In rev-vdW-DF2 it had the lowest surface energy of 8 endings of 5 low-index faces that aren't polar, each in its smallest cell, at chemical potentials midway between those of the film's equilibria with its two neighbouring solids. In rev-vdW-DF2's tests of this slab with Cl, CO and an adatom, a finer k-mesh than the energies' moved an energy of adsorption by up to 0.02 eV (0.9%), a wider cell (where the site was the same) by 0.02 eV (0.9%), and more held layers by 0.02 eV (1.2%), where the percentages are of those energies' mean size.", "method": "Plane-wave PAW DFT in our DFT code. rev-vdW-DF2 made the structures and vibrations, from starts that learned potentials proposed, and r²SCAN+rVV10, optB88-vdW and RPBE are single points on those structures. optB88-vdW is close kin to rev-vdW-DF2, so their agreement shows little. RPBE has no dispersion, so it binds large fragments too weakly, to the slab and to each other. A star marks what is adsorbed. Energies are electronic, with no zero-point energy unless they say so. PET-MAD ran with D3 dispersion. The slab is Al48Ru36, with its lowest 48 atoms held, in a cell of 1.07 nm² by 27.5 Å, with a dipole correction. Its k-mesh is 2×2 shifted for structures and 3×3 for energies, which are extrapolated from a Gaussian smearing of 0.2 eV. Each energy had a search for lower electronic states. rev-vdW-DF2's also tested for a magnet, and the other methods have spin only where it found one. In a bond or a structure the slab's atoms are marked (s) and the layer's (l), and z is from the slab's highest atom under the layer alone. Atoms count as bonded within 1.22 times the sum of their covalent radii plus 0.1 Å, and hollows of different stacking aren't told apart. Wavenumbers are with the slab held still, so by the reduced mass the stretch of a bond to one of its atoms is too low, by up to about half where that atom is much the lighter. The layer is held still too, so the stretch of a heavy atom's bond to one of its light atoms can be several times too low. The layer's copies are spectators, and whatever the equation names is added to them. Every structure has that same count, which stay whole on the slab but are arranged anew, and its energy is taken against the layer alone, as its own search arranged it, which needn't be the lowest way. What is added can squeeze the spectators into the rest of a small cell, which can cost more than on a wide face at this coverage. Only a metal atom that is added, bare or in a complex, may bond to spectators, and not if one of its ligands is their like. Any other bond to one counts as another species, and so as another step. Whether such a layer would form, or last at a process's temperature, isn't tested here.", "the_layer_alone_in_rev-vdW-DF2": {"copies_by_their_bonds": {"I to 2 Al": 6}}, "known_errors": ["Against 9 binding energies of H, O and small molecules on Ru, Rh and Ir, derived from measurements, the mean absolute error was 0.33 eV (29% of the mean size) in rev-vdW-DF2, 0.49 (43%) in r²SCAN+rVV10, 0.33 (29%) in optB88-vdW and 0.29 (25%) in RPBE. In rev-vdW-DF2, all of them were too strong. RPBE's error is mostly that of NH₃ and two alkanes, which it binds too weakly or not at all. In rev-vdW-DF2, 7 differences between them of over 0.2 eV (0.61 on average) were 25% off, and 100% had the right sign. So rev-vdW-DF2 missed our pass mark (0.2 eV and 25%, with differences under 50% off and 85% right in sign). Trends between faces are barely tested. No measured case had a halogen, a precursor or a large ligand, or was on Mo or a compound.", "That check is of clean faces. Among spectators only two values were checked, water's binding among O on Ru and CO's barrier to burning among O on Rh (with 0.44 of a layer, against the measured 0.5), and the mean absolute error was 0.18 eV (20% of the mean size) in rev-vdW-DF2, 0.33 (37%) in r²SCAN+rVV10, 0.18 (21%) in optB88-vdW and 0.27 (30%) in RPBE. These are too few for a pass.", "A lower arrangement may exist. A fragment that is no step's reactant has seldom had such a start.", "Of 161 random states and tops on covered faces, a search twice as long from another seed found one lower by over 0.1 eV for 29 (18%), by 1.12 eV at most, and only a higher one for 25. It found one for 1 of the 2 that had none.", "In 14 random cases with no spin in the narrower cells, VASP's r²SCAN+rVV10 gave the saddles' heights over their two ends within 0.008 eV of this program's on average (1.0% of their mean size), and 0.04 eV at worst."], "search": "The learned potential PET-MAD relaxed 56 starts, and then 32 changes to the lowest. The starts brought the free molecule down onto the layer or into a hole in it, or took its poses from the clean face, so a lower form may lie behind a barrier. Some were set aside, as it left the surface (7 starts). Another learned potential relaxed the lowest again. DFT relaxed 5 of the proposed structures.", "reaction": "H2(g) → H2*", "its_energy_eV": {"covered": {"rev-vdW-DF2": -0.07, "r²SCAN+rVV10": -0.06, "optB88-vdW": -0.09, "RPBE": 0.03, "range": "0.12 eV, of values near zero (0.03 eV without RPBE)", "signs": "too near zero to tell"}, "clean": {"rev-vdW-DF2": -0.05, "r²SCAN+rVV10": -0.04, "optB88-vdW": -0.06, "RPBE": 0.01}}, "rise_from_the_clean_face_eV": {"rev-vdW-DF2": -0.02, "r²SCAN+rVV10": -0.01, "optB88-vdW": -0.03, "RPBE": 0.02, "range": "0.05 eV, of values near zero (0.02 eV without RPBE)", "signs": "too near zero to tell"}, "in_rev-vdW-DF2": {"bonded": "it lies clear of the slab", "bonded_on_the_clean_face": "no bond to the slab", "bonds_to_the_slab_Å": "none, and the nearest contact is 4.41 Å", "own_bonds_Å": {"H1–H2": 0.75}, "bader_charge_e": -0.01, "bader_charges_e": {"H1": -0.01, "H2": -0.01}, "work_function_eV": {"the_layer_alone": 4.94, "with_it": 4.93}, "wavenumbers_cm-1": "90i 35i 131 144 160 4271", "to_the_nearest_spectators_Å": ["H2–I(l) 3.60", "H2–I(l) 3.62", "H1–I(l) 3.68"], "structure_Å": "H1 0.00 0.00 4.18; H2 -0.58 0.43 3.97; I(l) -1.67 3.47 2.38; I(l) -3.83 0.24 2.38; I(l) -0.67 -3.17 2.42"}, "doubts": ["Some of these results are doubtful; see the notes after them."], "notes_on_the_results": {"doubts": ["H2* has an imaginary mode, of 90i cm⁻¹, so a lower structure may lie near."]}, "run_times": ["a search for a fragment's layers with the learned potential PET-MAD (96 atoms): 1,724 s on 16 vCPUs (AMD EPYC).", "anneals by molecular dynamics, and relaxations with a learned potential, and not DFT (90 atoms): 68 s on one shared H100.", "relaxations with a learned potential, and not DFT, 2 runs (90 to 92 atoms): 1 to 2 s each on one shared H100.", "rev-vdW-DF2 relaxation of a slab in our DFT code, 10 runs (90 to 92 atoms): 54 to 190 s each on 16 vCPUs (AMD EPYC, Intel Xeon).", "rev-vdW-DF2 single point on a slab in our DFT code, with a search for lower electronic states, 4 runs (90 to 92 atoms): 33 to 234 s each on 16 vCPUs (AMD EPYC, Intel Xeon).", "a search for a fragment's poses with the learned potential PET-MAD (86 atoms): 145 s on 16 vCPUs (AMD EPYC).", "a search for a fragment's poses among spectators with the learned potential PET-MAD (92 atoms): 195 s on 16 vCPUs (AMD EPYC).", "r²SCAN+rVV10 single point on a slab in our DFT code, with a search for lower electronic states, 2 runs (90 to 92 atoms): 283 to 436 s each on 16 vCPUs (Intel Xeon).", "optB88-vdW single point on a slab in our DFT code, with a search for lower electronic states, 2 runs (90 to 92 atoms): 41 to 55 s each on 16 vCPUs (AMD EPYC).", "RPBE single point on a slab in our DFT code, with a search for lower electronic states, 2 runs (90 to 92 atoms): 71 to 107 s each on 16 vCPUs (Intel Xeon).", "rev-vdW-DF2 force constants of an adsorbate by finite differences in our DFT code (92 atoms): 542 s on 16 vCPUs (Intel Xeon)."]}